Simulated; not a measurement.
{"formula": "KZn4SbO7", "space_group": "P6_3mc", "property": "band gap", "method": {"name": "HSE06, without phonons or spin–orbit coupling, but for the values that name the coupling", "program": "dft", "known_error": "In our tests on 31 oxides and halides of Zn, Cd, Ga, In, Ge, Sn or Sb, HSE06's gap was nearly always narrower than the measured one, by 0.55 eV on average."}, "notes": ["The change that spin–orbit coupling makes to the gap is from HSE06 made self-consistent with it.", "Coordinates of k are in the reciprocal axes of the conventional cell."], "structure": {"cell": {"a": 6.134, "c": 9.957}, "sites": [["K", "2b", "1/3", "2/3", 0], ["Zn", "2a", 0, 0, 0.0693], ["Zn", "6c", 0.1733, 0.8267, 0.3153], ["Sb", "2b", "1/3", "2/3", 0.6271], ["O", "2a", 0, 0, 0.2643], ["O", "6c", 0.1783, 0.8217, 0.5111], ["O", "6c", 0.4883, 0.5117, 0.7419]], "relaxed_in": "r²SCAN", "starting_structure": "a measured one from the Crystallography Open Database"}, "values": {"band_gap_eV": 2.88, "gap_type": "direct", "valence_top_at": "Γ", "conduction_bottom_at": "Γ", "least_direct_gap_eV": 2.88, "band_gap_with_spin_orbit_eV": 2.88, "gap_type_with_spin_orbit": "indirect, but nearly direct", "least_direct_gap_with_spin_orbit_eV": 2.89}, "ground_state": {"method": "r²SCAN", "program": "dft", "energy_above_hull_meV_per_atom": 0, "band_gap_eV": 1.68, "band_gap_with_spin_orbit_eV": 1.67, "magnetic_order": "none"}, "notes_on_the_results": {"notes": ["The valence bands are as high at a point near k = (0.1, 0, 0), to within 0.01 eV."]}, "run_times": {"this_property": ["HSE06 single point with band energies, 2 runs (26 atoms): 31 s (18 k-points, bands at 1 k-point) and 84 s (48 k-points, bands at 5 k-points) on 16 vCPUs (AMD EPYC).", "HSE06+SOC single point with band energies (26 atoms, 18 k-points, bands at 1 k-point): 3.0 min on 32 vCPUs (AMD EPYC).", "Together these used 2.1 vCPU-hours."]}}